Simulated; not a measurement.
{"formula": "Cs2Np2PuTe6", "space_group": "C2/m", "property": "Bader charges", "method": {"name": "r²SCAN+rVV10, with Bader's analysis of the density", "program": "our DFT code", "known_error": "In our tests on over 100 crystals, our DFT code's and VASP's mean charges of an element differed by 0.01 e in the median, and by about 0.3 e at most, in perchlorates, where our DFT code's match a calculation with all the electrons."}, "notes": ["A Bader charge is not an oxidation state: in a salt it's usually smaller, and in an alloy it also counts how the atoms share the space.", "Our own script averages the atoms' charges, and gives any maximum of the density on a bond between two like atoms of a non-metal or metalloid to those atoms.", "Electrons between the atoms, as in an electride, count as an atom's unless the density has a maximum there.", "The values leave out spin–orbit coupling.", "The remaining notes are on the crystal's structure and ground state.", "A partly filled 5f shell has several states in r²SCAN, and a calculation can end in one that is up to 0.1 eV per atom above the lowest, with another gap and another ranking of the magnetic orders. In our tests, r²SCAN's volumes for metals with moments on uranium, plutonium or americium ran from 6% too small to 15% too large.", "The ground state's moments on neptunium and plutonium are the spins alone, without the orbital moments that spin–orbit coupling brings. The real moments on neptunium and plutonium, and their order, may be quite different, and in many such metals they vanish.", "DFT can miss strong correlation in the 5f bands of neptunium and plutonium, so the real states at the Fermi level may be quite different.", "r²SCAN+rVV10 can give a metal moments that are too large, or that the real one lacks, and can choose the wrong order."], "caution": "The crystal's structure or ground state is in some doubt; see the notes after the results.", "values": {"mean_charges_e": {"Cs": 0.78, "Np": 1.68, "Pu": 1.62, "Te": -1.09}, "mean_basin_volumes_Å3": {"Cs": 40.7, "Np": 23.6, "Pu": 22.6, "Te": 49.0}}, "structure": {"cell": {"a": 7.748, "b": 13.432, "c": 9.445, "beta": 106.17}, "sites": [["Cs", "4g", 0, 0.1672, 0], ["Np", "4h", 0, 0.3326, 0.5], ["Pu", "2c", 0, 0, 0.5], ["Te", "4i", 0.2662, 0, 0.3082], ["Te", "8j", 0.2316, 0.1636, 0.6933]], "relaxed_in": "r²SCAN+rVV10", "starting_structure": "a calculated one from the Alexandria database"}, "ground_state": {"method": "r²SCAN+rVV10", "program": "our DFT code", "energy_above_hull_meV_per_atom": 14, "magnetic_order": "ferromagnetic"}, "notes_on_the_results": {"notes": ["The basins leave out 6% of the cell, where the density is under 0.001 electrons per bohr³.", "The remaining notes are on the crystal's structure and ground state.", "The ground state's bands, in r²SCAN+rVV10, touch or overlap only slightly, and that functional can close a real gap.", "Spin–orbit coupling takes the ground state's density of states at the Fermi level from 0.10 to 0.33 per eV per atom."]}, "run_times": {"this_property": ["Our DFT code, r²SCAN+rVV10 single point with Bader charges (11 atoms, 240 k-points, spin-polarised): 8.3 min on 32 vCPUs (Intel Xeon)."]}}